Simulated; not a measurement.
{"molecule": "ZnBr", "what": "The cross section and rate for the ionisation of zinc monobromide by electrons, with its polarisability, in the gas", "formula": "BrZn", "about": "Each species is calculated as one molecule in vacuum, in its lowest form found. Molecules are chosen to fill series, and some have never been made.", "series": ["The ions of MBr, in the gas", "The ions of ZnX, in the gas"], "method": {"structure": "The lowest form found of the neutral, a doublet, from starts that the learned potential OrbMol-v2 proposed. It was relaxed in ωB97X-D3(BJ), in PySCF.", "cross_section": "The binary-encounter-Bethe (BEB) model of Kim and Rudd (Phys. Rev. A 50, 3954), a formula with no fitted constant, on the binding and kinetic energies of Hartree–Fock orbitals from PySCF 2.15.1. Those are in def2-TZVP. The level with the largest share (98%) of the orbital that ωB97X-D3(BJ)'s ion lacks is moved to ωB97M-V's vertical ionisation energy, as is any that lies above that, and the others keep Hartree–Fock's energies, which are often too deep. The rates depend strongly on those levels, so they're rougher than the peak. It's the total over all the ions that a collision gives, but leaves out excitation followed by autoionisation. Orbitals of like energies are listed together. Atoms beyond Ne have that basis uncontracted, and SBKJC core potentials, after Huo and Kim (Chem. Phys. Lett. 319, 576). Ionisation from those cores is left out.", "on_G₀W₀'s_levels": "The same sum, on ωB97X-D3(BJ)'s orbitals in that basis, with their binding energies from PySCF's G₀W₀ (density-fitted, by analytic continuation), and with no level moved. Each estimates a band of the photoelectron spectrum, without spin–orbit coupling, though beyond about 20 eV a real band often breaks up into satellites. Levels that DFT puts deeper than 40 eV only keep DFT's energies, and are marked so. A level's make-up is Löwdin's, in the free atoms' orbitals. Each spin has levels of its own, which only roughly stand for the ion's multiplets.", "dipole_and_polarisability": "ωB97M-V without its VV10 term, in PySCF, with all electrons in x2c-TZVPPall and diffuse functions. The polarisability is the electronic part alone, from the dipole in small static fields."}, "checks_against_measurements": ["On 13 measured peak cross sections of main-group molecules (etchants, CO2 and halides of Si, Ga, Ge and Sn), BEB on Hartree–Fock's levels is off by a mean of 1.54 Å² (20.6%), and it misses the limits that were set beforehand (20% in values, 50% in their differences, and 85% of those with the right sign). Its mean signed error is -9.8%, and its largest is 3.71 Å². Its differences between related molecules are 38% off, and 10 of the 11 that are clearly not zero have the right sign. On those 13, BEB on G₀W₀'s levels is off by 22.7%, and misses the limits too. On 7 more (alcohols, oxides of nitrogen and C2H2), which are too few to judge, the two are off by 12.5% and 20.6%, or 16.1% and 19.5% with a rough value for SiMe4.", "The rates, and the cross sections away from the peak, aren't checked.", "On 240 measured photoelectron bands up to 20 eV, of 50 small closed-shell molecules with no metal (matched in order), G₀W₀ is off by a mean of 0.24 eV (1.6%) and at most 1.0 eV, which passes the limit of 3% that was set beforehand. On 58 measured first bands of closed shells, many with heavy atoms, G₀W₀ is off by a mean of 0.15 eV (1.3%) and at most 0.5 eV, which passes the limit of 3% that was set beforehand. Radicals' aren't checked.", "On 16 measured polarisabilities (of hydrides, halides, three metallocenes and OsO4), ωB97M-V is off by a mean of 0.31 Å³ (3.6%), which passes the limit of 6% that was set beforehand, as do its trends. It had no case like this one, so this counts as unchecked."], "vertical_ionisation_energy_eV": {"ωB97M-V": 8.75, "PBE0-D3(BJ)": 8.82, "r²SCAN-D4": 8.99, "B2GP-PLYP-D3(BJ)": 8.76, "CCSD(T)": 8.73}, "Hartree–Fock_orbitals_[binding_eV,kinetic_eV,electrons]": [[8.7, 15.7, 1, "moved to the ionisation energy"], [10.8, 18.8, 4], [12.0, 21.3, 1], [13.0, 21.1, 1], [22.7, 299.6, 10], [27.1, 20.8, 2], [107.3, 151.1, 6], [159.6, 79.2, 2]], "BEB_cross_section_Å²": {"10 eV": 0.17, "12 eV": 0.77, "15 eV": 2.17, "20 eV": 3.97, "30 eV": 5.95, "50 eV": 7.25, "70 eV": 7.32, "100 eV": 6.9, "200 eV": 5.42, "500 eV": 3.32, "1000 eV": 2.09}, "its_peak": {"eV": 62, "Å²": 7.36}, "BEB_rate_coefficient_for_Maxwellian_electrons_m³_per_s": {"kT = 2 eV": {"value": 3.9e-16, "with_the_methods'_highest_and_lowest_ionisation_energies": [3.6e-16, 3.9e-16]}, "kT = 3 eV": {"value": 2.7e-15, "with_the_methods'_highest_and_lowest_ionisation_energies": [2.6e-15, 2.7e-15]}, "kT = 5 eV": {"value": 1.5e-14, "with_the_methods'_highest_and_lowest_ionisation_energies": [1.4e-14, 1.5e-14]}, "kT = 10 eV": {"value": 6.4e-14, "with_the_methods'_highest_and_lowest_ionisation_energies": [6.3e-14, 6.4e-14]}}, "on_G₀W₀'s_levels": {"G₀W₀_levels_[binding_eV,kinetic_eV,electrons,make-up]": [[8.7, 19.2, 1, "60% Zn 4s, 29% Br 4p"], [10.5, 20.9, 4, "98% Br 4p"], [11.8, 25.3, 1, "72% Br 4p, 22% Zn 4s"], [12.5, 27.4, 1, "63% Br 4p, 30% Zn 4s"], [18.0, 300.3, 10, "99% Zn 3d"], [23.3, 15.8, 2, "94% Br 4s"], [91.3, 150.4, 6, "100% Zn 3p", "DFT's"], [138.6, 78.7, 2, "100% Zn 3s", "DFT's"]], "BEB_cross_section_Å²": {"10 eV": 0.161, "12 eV": 0.869, "15 eV": 2.28, "20 eV": 4.1, "30 eV": 6.32, "50 eV": 7.78, "70 eV": 7.9, "100 eV": 7.51, "200 eV": 5.99, "500 eV": 3.73, "1000 eV": 2.37}, "its_peak": {"eV": 64, "Å²": 7.92}, "BEB_rate_coefficient_for_Maxwellian_electrons_m³_per_s": {"kT = 2 eV": 4.2e-16, "kT = 3 eV": 2.9e-15, "kT = 5 eV": 1.6e-14, "kT = 10 eV": 6.8e-14}, "agreement": "Its first level, at 8.71 eV, is 1% below ωB97M-V's vertical ionisation energy without its spin–orbit shift. Its peak is 8% above that on Hartree–Fock's levels, and its rate at kT = 3 eV is 6% above theirs."}, "in_ωB97M-V": {"dipole_moment_D": 2.6, "mean_polarisability_Å³": 8.43}, "atoms_in_ωB97X-D3(BJ)_Å": "Zn 0.000 0.000 0.000; Br 0.032 0.800 2.153", "run_times": ["ωB97X-D3(BJ) relaxations of a neutral species, with its vibrations, and its single points in four functionals and with spin–orbit coupling, and its ions at that structure, its Hartree–Fock orbitals and its dipole in small fields, in PySCF (2 atoms): 244 s on 4 vCPUs (AMD EPYC).", "ωB97X-D3(BJ) single points of a neutral and its cation, with the neutral's Hartree–Fock orbitals and G0W0 levels, in PySCF (2 atoms): 25 s on 4 vCPUs (AMD EPYC)."]}